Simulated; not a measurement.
{"series": "Binding of Cl⁻, to give M(IV) with 4 × chloride, at a net charge of 0", "what_changes": "the element M", "about": "These values are gathered from the members' own records, and the series may have further members that aren't given here. A pair of members is compared in the methods that have both. The methods disagree on it if two put it in opposite orders, each by more than any stated margin, and it's otherwise too close to tell if one is within that margin. Signs are counted likewise. A percentage is null where the mean size is within the margin. Agreement between methods doesn't show that they're right.", "quantities": [{"quantity": "log₁₀ K of binding, with 12 outer waters", "methods_and_checks": ["Single points in def2-TZVPD and SMD water, with any CCSD(T) in a local approximation (DLPNO) and near its basis limit, on B3LYP-D4's structures and vibrations of the lowest forms that a learned potential proposed, at 25 °C. Any CCSD(T) has ωB97M-V's outer waters. All methods share their arrangements, which scatter by about 6 kJ/mol a solute, so small differences between members may be chance. Against 553 binding constants that were measured, or follow from measured constants, ωB97M-V's values with 12 outer waters were 2.5 powers of ten off on average (50% of their mean size), with a mean error of +1.8. The other methods' average misses were: PBE0-D3(BJ) 3.3, r²SCAN-D4 2.9, CCSD(T) 2.5 (on 131). Between like-charged cases that differ only in the ion or the ligand, the 2741 changes were off by 67% of their measured mean size, and 92% of the 1754 of a power of ten or more had the right sign. Within one oxidation state, the 2708 changes were off by 67% of their measured mean size, and 92% of the 1736 of a power of ten or more had the right sign. The check of ωB97M-V, whose marks were 2 powers of ten, 50% and 85%, was missed.", {"for": ["Ti"], "about": "The local approximation can err more for a metal's oxo ions than for other species. On seven such reactions it was within 0.04 eV of canonical CCSD(T) for four, and off by 1.0, 2.2 and 2.3 powers of ten for the rest, the last being for HMnO₄'s pKa with no outer waters, which it puts at −2.0 against the canonical −4.3 (about 50% off)."}], "members": [{"member": "Ti", "note": "[TiCl₃(H₂O)₃]⁺ + Cl⁻ ⇌ [TiCl₄(H₂O)₂] + H₂O.", "ωB97M-V": -1.5, "PBE0-D3(BJ)": -1.1, "r²SCAN-D4": -1.8, "CCSD(T)": -0.2}, {"member": "Zr", "note": "[ZrCl₃(H₂O)₄]⁺ + Cl⁻ ⇌ [ZrCl₄(H₂O)₂] + 2 H₂O.", "ωB97M-V": -6.5, "PBE0-D3(BJ)": -2.8, "r²SCAN-D4": -5.0, "CCSD(T)": -3.9}, {"member": "Sn", "note": "[SnCl₃(H₂O)₃]⁺ + Cl⁻ ⇌ [SnCl₄(H₂O)₂] + H₂O.", "ωB97M-V": -0.6, "PBE0-D3(BJ)": 0.6, "r²SCAN-D4": -0.7, "CCSD(T)": 0.7}, {"member": "Hf", "note": "[HfCl₃(H₂O)₄]⁺ + Cl⁻ ⇌ [HfCl₄(H₂O)₂] + 2 H₂O.", "ωB97M-V": -3.3, "PBE0-D3(BJ)": -0.4, "r²SCAN-D4": -2.0, "CCSD(T)": -1.0}], "agreement": {"margin": 0.5, "all methods": {"on_each_member's_sign": {"agree": 1, "disagree": 1, "too_close_to_tell": 2}, "on_each_pair's_order": {"agree": 5, "disagree": 1}}, "PBE0-D3(BJ) against ωB97M-V": {"on_each_member's_sign": {"agree": 2, "disagree": 1, "too_close_to_tell": 1}, "on_each_pair's_order": {"agree": 5, "disagree": 1}, "mean_difference": 2.05, "mean_absolute_difference_as_percent_of_the_mean_size": 68.9, "mean_absolute_difference_in_changes_between_members_as_percent_of_their_mean_size": 59.5}, "r²SCAN-D4 against ωB97M-V": {"on_each_member's_sign": {"agree": 4, "disagree": 0}, "on_each_pair's_order": {"agree": 5, "disagree": 0, "too_close_to_tell": 1}, "mean_difference": 0.6, "mean_absolute_difference_as_percent_of_the_mean_size": 26.9, "mean_absolute_difference_in_changes_between_members_as_percent_of_their_mean_size": 34.9}, "CCSD(T) against ωB97M-V": {"on_each_member's_sign": {"agree": 2, "disagree": 1, "too_close_to_tell": 1}, "on_each_pair's_order": {"agree": 6, "disagree": 0}, "mean_difference": 1.88, "mean_absolute_difference_as_percent_of_the_mean_size": 63.0, "mean_absolute_difference_in_changes_between_members_as_percent_of_their_mean_size": 25.1}}}, {"quantity": "log₁₀ K of binding, with no outer waters", "methods_and_checks": ["Single points in def2-TZVPD and SMD water, with any CCSD(T) in a local approximation (DLPNO) and near its basis limit, on B3LYP-D4's structures and vibrations of the lowest forms that a learned potential proposed, at 25 °C. Each species' form was chosen by ωB97M-V, allowing for outer waters, and so needn't be its lowest without them, or in another method. Against 553 binding constants that were measured, or follow from measured constants, ωB97M-V's values with no outer waters were 9.3 powers of ten off on average (185% of their mean size), with a mean error of +9.3. The other methods' average misses were: PBE0-D3(BJ) 10.0, r²SCAN-D4 10.1, LC-ωPBE-D3(BJ) 10.4, CCSD(T) 9.1 (on 188). Between like-charged cases that differ only in the ion or the ligand, the 2741 changes were off by 121% of their measured mean size, and 93% of the 1754 of a power of ten or more had the right sign. Within one oxidation state, the 2708 changes were off by 120% of their measured mean size, and 93% of the 1736 of a power of ten or more had the right sign. The check of ωB97M-V, whose marks were 2 powers of ten, 50% and 85%, was missed.", {"for": ["Ti"], "about": "The local approximation can err more for a metal's oxo ions than for other species. On seven such reactions it was within 0.04 eV of canonical CCSD(T) for four, and off by 1.0, 2.2 and 2.3 powers of ten for the rest, the last being for HMnO₄'s pKa with no outer waters, which it puts at −2.0 against the canonical −4.3 (about 50% off)."}], "members": [{"member": "Ti", "note": "[TiCl₃(H₂O)₃]⁺ + Cl⁻ ⇌ [TiCl₄(H₂O)₂] + H₂O.", "ωB97M-V": 10.8, "PBE0-D3(BJ)": 11.9, "r²SCAN-D4": 11.6, "LC-ωPBE-D3(BJ)": 11.3, "CCSD(T)": 12.1}, {"member": "Zr", "note": "[ZrCl₃(H₂O)₄]⁺ + Cl⁻ ⇌ [ZrCl₄(H₂O)₂] + 2 H₂O.", "ωB97M-V": 8.4, "PBE0-D3(BJ)": 10.6, "r²SCAN-D4": 9.6, "LC-ωPBE-D3(BJ)": 9.6, "CCSD(T)": 11.0}, {"member": "Sn", "note": "[SnCl₃(H₂O)₃]⁺ + Cl⁻ ⇌ [SnCl₄(H₂O)₂] + H₂O.", "ωB97M-V": 13.2, "PBE0-D3(BJ)": 14.2, "r²SCAN-D4": 13.7, "LC-ωPBE-D3(BJ)": 13.6, "CCSD(T)": 14.5}, {"member": "Hf", "note": "[HfCl₃(H₂O)₄]⁺ + Cl⁻ ⇌ [HfCl₄(H₂O)₂] + 2 H₂O.", "ωB97M-V": 8.8, "PBE0-D3(BJ)": 11.0, "r²SCAN-D4": 9.8, "LC-ωPBE-D3(BJ)": 10.2, "CCSD(T)": 11.1}], "agreement": {"margin": 0.5, "all methods": {"on_each_member's_sign": {"agree": 4, "disagree": 0}, "on_each_pair's_order": {"agree": 5, "disagree": 0, "too_close_to_tell": 1}}, "PBE0-D3(BJ) against ωB97M-V": {"on_each_member's_sign": {"agree": 4, "disagree": 0}, "on_each_pair's_order": {"agree": 5, "disagree": 0, "too_close_to_tell": 1}, "mean_difference": 1.62, "mean_absolute_difference_as_percent_of_the_mean_size": 15.8, "mean_absolute_difference_in_changes_between_members_as_percent_of_their_mean_size": 28.7}, "r²SCAN-D4 against ωB97M-V": {"on_each_member's_sign": {"agree": 4, "disagree": 0}, "on_each_pair's_order": {"agree": 5, "disagree": 0, "too_close_to_tell": 1}, "mean_difference": 0.875, "mean_absolute_difference_as_percent_of_the_mean_size": 8.5, "mean_absolute_difference_in_changes_between_members_as_percent_of_their_mean_size": 14.0}, "LC-ωPBE-D3(BJ) against ωB97M-V": {"on_each_member's_sign": {"agree": 4, "disagree": 0}, "on_each_pair's_order": {"agree": 5, "disagree": 0, "too_close_to_tell": 1}, "mean_difference": 0.875, "mean_absolute_difference_as_percent_of_the_mean_size": 8.5, "mean_absolute_difference_in_changes_between_members_as_percent_of_their_mean_size": 22.6}, "CCSD(T) against ωB97M-V": {"on_each_member's_sign": {"agree": 4, "disagree": 0}, "on_each_pair's_order": {"agree": 5, "disagree": 0, "too_close_to_tell": 1}, "mean_difference": 1.87, "mean_absolute_difference_as_percent_of_the_mean_size": 18.2, "mean_absolute_difference_in_changes_between_members_as_percent_of_their_mean_size": 29.9}}}, {"quantity": "the product's shortest bond from the centre to that ligand, in Å", "methods_and_checks": ["B3LYP-D4 in C-PCM water, with no outer waters. Each species' form was chosen by ωB97M-V, allowing for outer waters, and so needn't be its lowest without them, or in another method."], "members": [{"member": "Ti", "note": "In [TiCl₄(H₂O)₂].", "B3LYP-D4": 2.249}, {"member": "Zr", "note": "In [ZrCl₄(H₂O)₂].", "B3LYP-D4": 2.406}, {"member": "Sn", "note": "In [SnCl₄(H₂O)₂].", "B3LYP-D4": 2.405}, {"member": "Hf", "note": "In [HfCl₄(H₂O)₂].", "B3LYP-D4": 2.414}]}]}